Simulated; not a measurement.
{"formula": "RuSi", "space_group": "Pm-3m", "property": "dilute substitutional solute", "of": {"solute": "Ge"}, "method": {"name": "r²SCAN supercell, relaxed in a fixed cell and corrected for its strain", "program": "dft", "known_error": "In pure non-magnetic metals, plain r²SCAN missed 22 measured heats of solution by 0.13 eV on average and up to 0.5, 32 changes of volume by 0.6 Å³ and up to 3.8, with transition metals' the worst, and 18 bindings with a vacancy by 0.07 eV and up to 0.2, and all three heats at saturation were 0.3 to 0.7 eV too high; no compound was checked."}, "notes": ["One atom of Ge took the place of one of Si or Ru in a supercell of 64 atoms that repeats every 10.1 Å, and the atoms were relaxed in the fixed cell. Each of two unlike sites was calculated.", "The remaining notes are on the crystal's structure and ground state.", "A real form can lie above another if it is made at high pressure or temperature. DFT can also misrank two forms, as r²SCAN puts rutile above anatase, and hcp Co above bcc."], "caution": "Some of these results are doubtful; see the notes after them.", "values": {"replaces": "Si", "heat_of_solution_from_its_element_eV": -0.29, "chemical_potential_of_the_replaced_atom_for_that_heat_from_its_element_eV": -1.3, "heat_of_solution_at_saturation_eV": 0.25, "change_of_volume_Å3_per_solute_atom": 2.6, "strongest_binding_with_a_neighbouring_vacancy_that_is_not_rare_at_that_chemical_potential_eV": null}, "structure": {"cell": {"a": 2.913}, "sites": [["Ru", "1a", 0, 0, 0], ["Si", "1b", 0.5, 0.5, 0.5]], "relaxed_in": "r²SCAN", "starting_structure": "a calculated one from the Materials Project"}, "ground_state": {"method": "r²SCAN", "program": "dft", "energy_above_hull_meV_per_atom": 10, "magnetic_order": "none"}, "notes_on_the_results": {"notes": ["With a lone vacancy of Si, a check fails. It seems to shift the Fermi level of so small a supercell, which can make its energy far too high. So any figure below for the binding energy is only as calculated, and doesn't count as a value.", "Its heat of solution on Si is −0.29 eV, counted from Ge (space group Fd-3m), so dissolving it gives off heat. That is for the growth of the host that favours the solute most, with a chemical potential, counted from the element at 0 K, of −1.30 eV for Si, in equilibrium with elemental Ru. The heat would be 4.62 eV on Ru, in the growth that favours each. So those differences needn't be site preferences. The Ge prefers the site of Si to that of Ru by 5.70 eV where the host is grown poorest in Si, and the site of Si to that of Ru by 4.13 eV where it is poorest in Ru. At saturation the heat on Si is 0.25 eV, with chemical potentials, counted from the elements at 0 K, of −0.54 eV for Ge and −1.30 eV for Si, in equilibrium with elemental Ru and solid Ru₂Ge₃ from the Materials Project. The higher the heat at saturation, the less dissolves.", "With the Ge on Si, relaxing moves the nearest atoms: 8 Ru by 0.03 Å outwards; 6 Si by 0.02 Å outwards. The Ge stays on the site, and as nearest neighbours has 8 Ru at 2.55 Å and 6 Si at 2.93 Å. By the cell's stress and the host's bulk modulus, each atom of Ge would swell the crystal by 2.6 Å³, or 21% of a mean atom's volume. This state has no moments, and no run started with one on the solute.", "On Ru the Ge would change the volume by +6.2 Å³, and has 8 Si at 2.59 Å and 6 Ru at 2.92 Å.", "Its binding energy with a vacancy of Si at 2.91 Å is 0.08 eV, so they attract. There the Ge, which is on Si, moves 0.12 Å towards the empty site. With other neighbours it is 0.16 eV for Ru at 2.52 Å. Each is counted from the solute and the vacancy in cells of their own, with every cell corrected for its strain. A lone vacancy takes −0.85 eV on Si and 2.07 eV on Ru, in the growth for which the heat of solution is given. A kind that takes over 0.3 eV more than the cheapest is rare, and its binding doesn't count.", "No site between the atoms was calculated. Each cell was relaxed again after the Ge, or a lone vacancy's neighbour, had been pushed 0.3 Å off its place, so that no symmetry could hold it. That gained no more than 0.02 eV. A lower form may still have been missed. Zero-point motion and the entropy of vibrations are left out.", "The remaining notes are on the crystal's structure and ground state.", "The crystal lies 10 meV per atom above another structure of this formula, one from the Materials Project in space group P2_13."]}, "run_times": {"this_property": ["Choice of a supercell: 3 s on 16 vCPUs (AMD EPYC).", "r²SCAN single point, 3 runs (2 atoms, 6,912 k-points): 5 to 6 s each on 4 vCPUs (AMD EPYC), summing to 16 s.", "r²SCAN single point, 12 runs: from 23 s (64 atoms, 3×3×3 k-mesh, spin-polarised) to 2.2 min (63 atoms, 6×6×6 k-mesh) on 16 vCPUs (AMD EPYC), summing to 10 min.", "r²SCAN relaxation in a fixed cell, 18 runs (3×3×3 k-mesh): from 16 s (64 atoms, 3 steps) to 1.7 min (63 atoms, 5 steps) on 16 vCPUs (AMD EPYC), summing to 14 min.", "Together these used 6.6 vCPU-hours.", "Its runs, timed or not, include those on the perfect crystal, but not any shared ones behind its elements' energies and its competing phases."]}}